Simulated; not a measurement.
{"film": "amorphous SiOₓ with x = 1.5", "gas": "H₂", "method": "Plane-wave PAW DFT in VASP 6.6.1, at Γ, in fixed periodic cells with one neutral molecule or atom of the gas. The learned potential PET-MAD-S 1.6, with D3, proposed the sites and paths, and chose the optimiser's steps. Any structure here was then relaxed on r²SCAN+rVV10's own forces, with a cutoff of 400 eV and VASP's standard PAW datasets for most non-metals. Those settings also gave the vibrations, and leave multiple bonds such as N₂'s about 1% too long. Energies are single points at those structures, with more accurate datasets and a cutoff of 600 eV, in r²SCAN+rVV10, rev-vdW-DF2, PBE0-D3(BJ) and r²SCAN. The last lacks long-range dispersion, and any of them may prefer another site or path than the first's. Spin is assumed to be absent. Energies have no zero-point or thermal term, unless they say so.", "cells": "The film is modelled by 5 periodic cells, with no surface, which were chosen from 12 for a low energy and a wide gap. Each was built from chosen groups, with no dangling bond, by Wooten, Winer and Weaire's bond switching on our own rough springs, at a chosen 2.2 g/cm³, so its chemistry is assumed, and a deposited film has more defects. The learned potential PET-MAD-S 1.6 then relaxed each, with or without a brief anneal, and kept whichever of 60 or more local disturbances lowered it, and r²SCAN+rVV10 relaxed it to zero stress. This case tried 5 of them, with their atoms relaxed again in VASP.", "check_against_measurements": "This case has no verdict of its own. r²SCAN+rVV10's medians, with zero-point energy, were compared with measurements by marks that were set beforehand. Plain, melt-quenched amorphous SiO₂ passes, against silica glass. For He, Ne, H₂, O₂, Ar and N₂ the barriers to diffusion are off by 0.11 eV (14%) on average, and the permeabilities, at 200 to 1,000 °C, by a factor of 5. With Kr too, the permeabilities' activation energies are off by 0.16 eV (19%). Ar's barriers are too high, and O₂'s and N₂'s too low. SiO₂ of ordinary density that was built by bond switching is too open: its permeabilities are about 30 times too high, and their activation energies just miss their mark of 25%. A looser set of four barriers to diffusion, whose real films may differ from these cells, is off by 44%, and misses its mark of 35%. He's in amorphous ZrSiO₄ is within 1%, and water's is too low by under 10% in SiO₂ and by about a quarter in porous SiCOH, but H₂'s in hydrogenated carbon is six times too high. Against membranes that probably have pores or defects, with no mark, the activation energies of He and H₂ in SiC:H are six to eight times too high, and in the most methylated SiCOH, He's is about 20% too high and CO₂'s a third of the measured one. So a deposited film may pass a gas far more easily than these cells do.", "known_errors": "These are of the barrier to permeation in r²SCAN+rVV10, with percentages of the values' mean size. A case's cells scatter by 0.42 eV (37%) on average, as a standard deviation, so a median of five is itself rough. In cells of 22 films, nearly all of light elements, eight k-points or single points in a second code (our DFT code) each moved it by under 0.01 eV (under 1%) on average. Relaxing at the final settings moved it by 0.02 eV (1%), mostly through one cell that fell by a fifth. In the learned potential, eight copies of the cell with one molecule lowered it by 0.04 eV (3%) on average, and by up to 0.12 eV, in the 20 that converged. A harder search from another seed gave the same value, to 0.03 eV, in 24 of 28 cells, a lower one in two, a higher one in one, and no path in one. ", "film_alone": {"atoms_in_a_cell": {"Si": 44, "O": 66}, "density_g_per_cm3": 2.21, "median_gap_at_Γ_eV": {"r²SCAN+rVV10": 3.02, "rev-vdW-DF2": 2.71, "PBE0-D3(BJ)": 4.58, "r²SCAN": 3.06}}, "definitions": "A cell's path is the lowest that was found on which the gas can go on without end, in any one direction, through the periodic film. A window is a narrow place between two voids, and a top is a maximum of the energy along a path. The barrier to permeation is the highest top's energy minus the free gas's, and is negative where the whole path lies below that. The barrier to diffusion is that top's energy minus the cell's lowest site's, for a gas that has come to equilibrium among the sites. The gas has to stay whole, with no new covalent bond, though it may bind to a metal's ion, and H₂O, NH₃, HF and H₂ to any cation. Nothing here includes pinholes, cracks, grain boundaries, pores wider than a cell or transport after a reaction, any of which can carry far more in a real film. The potential searched the windows, dropping any hop in which the gas reacts, and it alone shows that a path joins up. DFT converged those of its tops that could be the highest, and their rivals, and then relaxed to both sides of the highest. A ring is a loop of the film's bonds at that top. The gas is followed in straight lines from the top to the minima on both sides, and may cross the smallest ring well before or after the top, which counts only if that ring is still whole. A larger ring is also named if one was found around the gas at the top. A top's lowest vibration is taken for the one along the path, and is left out. The gas's vibrations are harmonic, with the film held. One whose force constant is negative or under 0.05 eV/Å² is listed as soft, and is raised to that wherever it's used. The film's strain energy is that of its atoms as they stand, with the gas taken away, minus the relaxed film's. Two of the film's atoms count as bonded up to 0.33 Å beyond their covalent radii's sum, but not a metal to a metal, Si or Ge, nor two cations that only share an edge. A bond is listed as broken or made only if their distance also changes by more than 0.5 Å.", "cells_with_a_value": 5, "median_barrier_to_permeation_eV": {"r²SCAN+rVV10": 0.3, "rev-vdW-DF2": 0.36, "PBE0-D3(BJ)": 0.28, "r²SCAN": 0.39}, "methods_with_dispersion_agree_on_that": {"on_the_sign": true, "spread_eV": 0.08, "as_a_percent_of_r²SCAN+rVV10's": 27}, "median_barrier_to_diffusion_eV": {"r²SCAN+rVV10": 0.44, "rev-vdW-DF2": 0.5, "PBE0-D3(BJ)": 0.45, "r²SCAN": 0.45}, "r²SCAN+rVV10's_medians_with_the_gas's_zero-point_energy_eV": {"permeation": 0.41, "diffusion": 0.49}, "rough_permeability": {"about": "By transition-state theory at each cell's highest top alone: (kT/h) × (q_top/q_gas) × exp(−E/kT) × L²/(3V) ÷ RT. E is the barrier to permeation with no zero-point energy, L the path's repeat and V the cell's volume. q_top is the partition function of the gas's vibrations there, less the lowest, and q_gas the free ideal gas's in a unit volume, both from the bottoms of their wells. Every method takes r²SCAN+rVV10's vibrations. For a dilute gas, the flux through a film is this times the difference in pressure, divided by the thickness. It leaves out other paths and tops, tunnelling, the film's own motion and any change in the film on heating. It's therefore uncertain by a power of ten at best, and by many where the barrier is high, the film is cold or the cells differ.", "median_log10_of_mol_per_m_s_Pa": {"25 °C": {"r²SCAN+rVV10": -19.3, "rev-vdW-DF2": -20.2, "PBE0-D3(BJ)": -19.2, "r²SCAN": -20.9}, "200 °C": {"r²SCAN+rVV10": -16.9, "rev-vdW-DF2": -17.5, "PBE0-D3(BJ)": -16.8, "r²SCAN": -17.9}, "400 °C": {"r²SCAN+rVV10": -15.7, "rev-vdW-DF2": -16.1, "PBE0-D3(BJ)": -15.6, "r²SCAN": -16.4}, "900 °C": {"r²SCAN+rVV10": -14.3, "rev-vdW-DF2": -14.6, "PBE0-D3(BJ)": -14.3, "r²SCAN": -14.7}}, "r²SCAN+rVV10's_in_each_cell": {"25 °C": [-23.3, -19.3, -19.3, -25.7, -14.2], "200 °C": [-19.6, -16.9, -16.9, -20.9, -13.5], "400 °C": [-17.7, -15.7, -15.6, -18.5, -13.1], "900 °C": [-15.7, -14.3, -14.2, -15.9, -12.6]}}, "by_cell": {"cell 1": {"search": "The potential tried 73 windows and relaxed 42 hops among 26 sites, in 29,561 force calls. The path repeats after 11.9 Å. DFT was run at 1 of its 4 tops, and at 3 of rival paths.", "highest_top": {"energy_above_the_free_gas_eV": {"r²SCAN+rVV10": 0.49, "rev-vdW-DF2": 0.58, "PBE0-D3(BJ)": 0.43, "r²SCAN": 0.58}, "r²SCAN+rVV10": {"it_is": "a converged saddle", "zero-point_energy_above_the_free_gas's_eV": 0.14, "gas's_wavenumbers_per_cm": [330, 550, 570, 730, 4430], "gas's_bonds_Å": [0.74], "nearest_contacts_Å": "H···O 2.05, H···O 2.15, H···O 2.20, H···O 2.60, H···Si 2.66, H···Si 2.77", "gas's_Bader_charge": -0.01, "from_its_centre_to_the_untouched_film's_nearest_atom_Å": 2.05, "film's_largest_move_Å": "O 0.37", "film's_strain_energy_eV": 0.18, "film's_bonds_changed": "none", "gas's_atoms_from_its_centre_Å": "H -0.27 0.23 -0.11; H 0.27 -0.23 0.11", "film's_atoms_within_4_Å_of_that_centre": "O -0.23 -2.32 -0.37; O -1.09 2.08 -0.40; O 1.73 -0.29 1.69; O 0.03 1.73 1.99; Si -0.70 -1.77 -1.83; O 0.30 1.40 -2.58; Si -0.41 2.81 0.88; Si 0.48 -0.15 -2.95; Si 1.14 0.82 2.71; O -2.29 -1.31 -1.81; Si -0.81 2.41 -1.96; O 3.02 -1.96 0.09; Si 2.98 -1.29 1.57; Si -0.38 -3.59 0.61; O -0.09 -3.06 2.12; O 0.89 3.64 0.37; O 2.08 -0.46 -3.17; O 0.46 0.01 3.90"}}, "barrier_to_diffusion_eV": {"r²SCAN+rVV10": 0.63, "rev-vdW-DF2": 0.72, "PBE0-D3(BJ)": 0.58, "r²SCAN": 0.62}, "the_step_across_that_top_in_r²SCAN+rVV10": {"gas's_move_Å": 6.5, "film's_largest_move_Å": 0.0, "smallest_ring_found_that_the_gas_passes_through": "Si₈O₆", "top_above_the_minima_on_its_two_sides,_at_the_relaxations'_settings_eV": [0.6, 0.62]}}, "cell 2": {"search": "The potential tried 73 windows and relaxed 38 hops among 28 sites, in 24,312 force calls. The path repeats after 12.1 Å. DFT was run at 2 of its 6 tops, and at 2 of rival paths.", "highest_top": {"energy_above_the_free_gas_eV": {"r²SCAN+rVV10": 0.29, "rev-vdW-DF2": 0.35, "PBE0-D3(BJ)": 0.28, "r²SCAN": 0.39}, "r²SCAN+rVV10": {"it_is": "a converged saddle", "zero-point_energy_above_the_free_gas's_eV": 0.11, "gas's_wavenumbers_per_cm": [230, 280, 550, 630, 4470], "gas's_bonds_Å": [0.738], "nearest_contacts_Å": "H···O 2.46, H···O 2.56, H···O 2.59, H···O 2.63, H···O 2.74, H···O 2.76", "gas's_Bader_charge": 0.01, "from_its_centre_to_the_untouched_film's_nearest_atom_Å": 2.23, "film's_largest_move_Å": "O 0.25", "film's_strain_energy_eV": 0.07, "film's_bonds_changed": "none", "gas's_atoms_from_its_centre_Å": "H 0.34 -0.05 -0.13; H -0.34 0.05 0.13", "film's_atoms_within_4_Å_of_that_centre": "O -0.76 -0.38 -2.29; O 0.48 -2.12 1.37; O 0.57 2.39 0.77; O 1.07 0.27 2.38; O -0.55 2.17 -1.60; O -1.21 -2.43 -0.72; Si 1.58 1.68 1.80; Si 0.11 -2.99 0.05; Si 0.59 -1.24 2.72; Si -0.54 1.13 -2.81; Si -0.35 3.14 -0.33; Si -1.37 -1.89 -2.25; O 1.38 -2.82 -0.97; O 3.00 1.41 1.06; O 0.89 1.15 -3.56; O -1.78 3.45 0.36"}}, "barrier_to_diffusion_eV": {"r²SCAN+rVV10": 0.44, "rev-vdW-DF2": 0.5, "PBE0-D3(BJ)": 0.45, "r²SCAN": 0.45}, "the_step_across_that_top_in_r²SCAN+rVV10": {"gas's_move_Å": 4.1, "film's_largest_move_Å": 0.0, "smallest_ring_found_that_the_gas_passes_through": "Si₆O₆", "top_above_the_minima_on_its_two_sides,_at_the_relaxations'_settings_eV": [0.36, 0.42]}}, "cell 3": {"search": "The potential tried 71 windows and relaxed 21 hops among 30 sites, in 14,776 force calls. The path repeats after 12.2 Å. DFT was run at 2 of its 7 tops, and at 3 of rival paths.", "highest_top": {"energy_above_the_free_gas_eV": {"r²SCAN+rVV10": 0.3, "rev-vdW-DF2": 0.36, "PBE0-D3(BJ)": 0.28, "r²SCAN": 0.39}, "r²SCAN+rVV10": {"it_is": "a converged saddle", "zero-point_energy_above_the_free_gas's_eV": 0.1, "gas's_wavenumbers_per_cm": [200, 270, 420, 670, 4480], "gas's_bonds_Å": [0.737], "nearest_contacts_Å": "H···O 2.36, H···O 2.37, H···O 2.52, H···O 2.52, H···O 2.58, H···O 2.79", "gas's_Bader_charge": 0.0, "from_its_centre_to_the_untouched_film's_nearest_atom_Å": 2.29, "film's_largest_move_Å": "O 0.20", "film's_strain_energy_eV": 0.08, "film's_bonds_changed": "none", "gas's_atoms_from_its_centre_Å": "H -0.21 -0.10 0.29; H 0.21 0.10 -0.29", "film's_atoms_within_4_Å_of_that_centre": "O -0.89 1.93 1.28; O 1.37 -2.12 0.04; O -0.69 -1.85 -1.61; O 0.02 2.25 -1.25; O 1.23 -0.85 2.29; Si 2.25 -1.46 1.20; Si 0.24 -2.90 -0.81; Si -0.38 3.01 0.15; O -0.29 0.37 -3.02; Si -1.19 -0.97 -2.88; Si -1.62 1.28 2.58; O 3.25 -0.27 0.67; O -2.58 -0.01 2.23; Si 0.03 1.93 -2.83; O -0.52 0.68 3.59; Si 0.78 -0.28 3.74; O -0.74 -3.83 0.06"}}, "barrier_to_diffusion_eV": {"r²SCAN+rVV10": 0.44, "rev-vdW-DF2": 0.5, "PBE0-D3(BJ)": 0.44, "r²SCAN": 0.44}, "the_step_across_that_top_in_r²SCAN+rVV10": {"gas's_move_Å": 6.0, "film's_largest_move_Å": 0.1, "smallest_ring_found_that_the_gas_passes_through": "Si₇O₇", "top_above_the_minima_on_its_two_sides,_at_the_relaxations'_settings_eV": [0.37, 0.4]}}, "cell 4": {"search": "The potential tried 71 windows and relaxed 24 hops among 32 sites, in 17,714 force calls. The path repeats after 16.6 Å. DFT was run at 2 of its 7 tops, and at 1 of rival paths.", "highest_top": {"energy_above_the_free_gas_eV": {"r²SCAN+rVV10": 0.66, "rev-vdW-DF2": 0.73, "PBE0-D3(BJ)": 0.64, "r²SCAN": 0.76}, "r²SCAN+rVV10": {"it_is": "a converged saddle", "zero-point_energy_above_the_free_gas's_eV": 0.13, "gas's_wavenumbers_per_cm": [270, 380, 510, 830, 4460], "gas's_bonds_Å": [0.738], "nearest_contacts_Å": "H···O 2.23, H···O 2.31, H···O 2.33, H···O 2.55, H···Si 2.65, H···Si 2.74", "gas's_Bader_charge": 0.0, "from_its_centre_to_the_untouched_film's_nearest_atom_Å": 1.86, "film's_largest_move_Å": "O 0.53", "film's_strain_energy_eV": 0.34, "film's_bonds_changed": "none", "gas's_atoms_from_its_centre_Å": "H 0.12 -0.11 -0.33; H -0.12 0.11 0.33", "film's_atoms_within_4_Å_of_that_centre": "O -1.04 2.09 -0.08; O 0.02 -2.36 0.23; O 2.13 -1.10 -0.88; O 1.61 1.98 0.42; Si 0.43 2.68 -0.41; Si 1.63 -2.23 0.20; O -2.86 0.08 -0.54; Si -1.54 -2.48 0.66; Si -2.47 1.65 -0.72; O 2.13 -1.74 1.68; O 0.74 2.48 -1.99; Si -2.82 -1.50 -0.96; O -2.22 -1.65 -2.47; O -0.92 -0.78 3.51; O 0.56 0.34 -3.66; Si 0.04 1.86 -3.33; Si 2.87 2.19 1.41; Si -2.12 -1.65 2.81; Si 3.41 -0.68 -1.79"}}, "barrier_to_diffusion_eV": {"r²SCAN+rVV10": 0.81, "rev-vdW-DF2": 0.87, "PBE0-D3(BJ)": 0.81, "r²SCAN": 0.81}, "the_step_across_that_top_in_r²SCAN+rVV10": {"gas's_move_Å": 3.1, "film's_largest_move_Å": 0.3, "smallest_ring_found_that_the_gas_passes_through": "Si₈O₇", "top_above_the_minima_on_its_two_sides,_at_the_relaxations'_settings_eV": [0.41, 0.41]}}, "cell 5": {"search": "The potential tried 71 windows and relaxed 22 hops among 37 sites, in 8,680 force calls. The path repeats after 12.1 Å. DFT was run at 6 of its 7 tops, and at 1 of rival paths.", "highest_top": {"energy_above_the_free_gas_eV": {"r²SCAN+rVV10": 0.03, "rev-vdW-DF2": 0.06, "PBE0-D3(BJ)": 0.0, "r²SCAN": 0.12}, "r²SCAN+rVV10": {"it_is": "a converged saddle", "zero-point_energy_above_the_free_gas's_eV": 0.07, "gas's_wavenumbers_per_cm": [170, 250, 340, 430, 4410], "gas's_bonds_Å": [0.743], "nearest_contacts_Å": "H···O 2.22, H···O 2.50, H···O 2.53, H···O 2.88, H···O 3.15, H···Si 3.17", "gas's_Bader_charge": 0.0, "from_its_centre_to_the_untouched_film's_nearest_atom_Å": 2.51, "film's_largest_move_Å": "O 0.10", "film's_strain_energy_eV": 0.02, "film's_bonds_changed": "none", "gas's_atoms_from_its_centre_Å": "H -0.24 0.11 -0.26; H 0.24 -0.11 0.26", "film's_atoms_within_4_Å_of_that_centre": "O -1.63 0.40 -1.96; O 2.59 0.60 -0.36; O -0.37 -1.65 2.13; O 0.50 0.77 2.99; O -2.77 -1.06 1.20; Si -1.83 -2.27 1.71; Si 0.24 -0.78 3.36; O -3.24 1.22 -0.03; Si 2.96 0.01 -1.81; Si -2.82 1.45 -1.57; O 1.97 0.71 -2.87; O 2.16 2.29 1.67; O 2.80 -1.60 -1.77; Si -1.81 -0.73 -3.14; Si 3.29 1.54 0.76; O -1.52 -3.34 0.51; Si -3.85 0.12 1.00"}}, "barrier_to_diffusion_eV": {"r²SCAN+rVV10": 0.17, "rev-vdW-DF2": 0.17, "PBE0-D3(BJ)": 0.15, "r²SCAN": 0.16}, "the_step_across_that_top_in_r²SCAN+rVV10": {"gas's_move_Å": 5.1, "film's_largest_move_Å": 0.0, "smallest_ring_found_that_the_gas_passes_through": "Si₁₀O₉", "top_above_the_minima_on_its_two_sides,_at_the_relaxations'_settings_eV": [0.11, 0.14]}}}, "run_times": ["r²SCAN+rVV10 relaxation and vibrations of the free gas, in VASP (2 atoms): 198 s on 16 vCPUs (AMD EPYC).", "single points in r²SCAN+rVV10, then rev-vdW-DF2, then r²SCAN, then PBE0-D3(BJ), in VASP, 16 runs (2 to 112 atoms): 162 to 2,678 s each on 16 vCPUs (AMD EPYC, Intel Xeon).", "r²SCAN+rVV10 relaxation of the film alone, in VASP, 7 runs (110 atoms): 192 to 628 s each on 16 vCPUs (AMD EPYC, Intel Xeon).", "the search for sites and paths with the learned potential PET-MAD-S 1.6, 5 runs (112 atoms): 960 to 5,263 s each on 16 vCPUs (AMD EPYC, Intel Xeon).", "r²SCAN+rVV10 relaxation of the gas at a site, in VASP, 20 runs (112 atoms): 156 to 609 s each on 16 vCPUs (AMD EPYC, Intel Xeon).", "r²SCAN+rVV10 search for the saddle at a top, in VASP, 23 runs (112 atoms): 265 to 2,080 s each on 16 vCPUs (AMD EPYC, Intel Xeon).", "r²SCAN+rVV10 relaxations from both sides of the highest top, in VASP, 5 runs (112 atoms): 667 to 1,793 s each on 16 vCPUs (AMD EPYC, Intel Xeon).", "single points in r²SCAN+rVV10, in VASP, 10 runs (110 atoms): 251 to 472 s each on 16 vCPUs (AMD EPYC, Intel Xeon).", "r²SCAN+rVV10 vibrations of the gas in the held film, in VASP, 10 runs (112 atoms): 627 to 1,074 s each on 16 vCPUs (AMD EPYC, Intel Xeon)."]}